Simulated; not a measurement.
{"formula": "KYP2O7", "space_group": "Cmcm", "property": "refractive index and optical absorption", "method": {"name": "r²SCAN by independent particles, moved to HSE06's gap, without excitons, local fields, phonons or spin–orbit coupling", "program": "dft", "known_error": "In our tests on 54 crystals with direct gaps over 1.2 eV, it missed the refractive index measured below the gap by 3% on average, while Abbe numbers were about a quarter too high, and absorption near the edge was often only half the measured."}, "notes": ["The onsets share the error of HSE06's gap. In our tests on 19 crystals other than halides to which it gave over 6 eV, HSE06 missed the measured gap, mostly an edge of absorption, by 0.65 eV on average, and was usually too narrow.", "The remaining notes are on the crystal's structure and ground state.", "The gap in r²SCAN is typically 20 to 30% too narrow, by our tests."], "values": {"refractive_index_at_long_wavelengths": 1.59, "electronic_permittivity": 2.52, "refractive_index_at_589_nm": 1.6, "refractive_index_at_589_nm_by_polarisation": {"along a": 1.61, "along b": 1.61, "along c": 1.58}, "birefringence_at_long_wavelengths": 0.026, "birefringence_at_589_nm": 0.027, "abbe_number": 72, "onset_of_direct_absorption_at_1_per_μm_eV": 8.1, "onset_above_band_gap_eV": 0.99, "onset_of_direct_absorption_at_10_per_μm_eV": 8.31, "direct_absorption_at_589_nm_per_μm": 0, "efficiency_of_an_ideal_solar_cell_0.5_μm_thick_by_direct_absorption_percent": 0.0}, "structure": {"cell": {"a": 5.744, "b": 9.21, "c": 12.212}, "sites": [["K", "4c", 0, 0.3027, 0.25], ["Y", "4a", 0, 0, 0], ["P", "8f", 0, 0.3574, 0.6293], ["O", "4c", 0, 0.719, 0.25], ["O", "8f", 0, 0.2301, 0.552], ["O", "16h", 0.2197, 0.4486, 0.6242]], "relaxed_in": "r²SCAN", "starting_structure": "a calculated one from the Materials Project"}, "ground_state": {"method": "r²SCAN", "program": "dft", "energy_above_hull_meV_per_atom": 14, "magnetic_order": "none"}, "notes_on_the_results": {"notes": ["Every transition is moved up by 1.08 eV, which makes the least direct gap 7.11 eV, as in HSE06. That is also its band gap.", "The transition across r²SCAN's least direct gap, at Γ, is forbidden or nearly so: its Kane energy 2|p|²/m is under 0.01 eV. The first transition at that point whose mean Kane energy is 1 eV or more lies 1.22 eV higher.", "Direct absorption that is under 1 per μm, but can still matter in a thick piece, begins at the least direct gap of 7.11 eV.", "Some polarisation reaches 1 per μm at 7.80 eV, and at 8.32 eV all of them do, a spread of 0.52 eV. By axis, it is first reached at 7.80 eV along a, 8.26 eV along b and 8.32 eV along c.", "Up to 14 eV, the mean ε₂, smoothed, has peaks of 2.2 at 9.1 eV and 3.5 at 11.0 eV."]}, "run_times": {"this_property": ["HSE06 single point with band energies (22 atoms, 24 k-points, bands at 2 k-points): 26 s on 16 vCPUs (AMD EPYC).", "r²SCAN single point with independent-particle optics, 2 runs (22 atoms, 75 k-points): 17 s (1 k-point for the optics, 57 empty bands) and 4.2 min (83 empty bands) on 4 vCPUs (AMD EPYC).", "Together these used 25 vCPU-minutes."]}}